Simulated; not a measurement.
{"formula": "C10H8ClN3O4", "space_group": "P2_1", "property": "orbital make-up of the electronic states", "method": {"name": "r²SCAN+rVV10, with Löwdin's projections of the states", "program": "our DFT code", "known_error": "In our tests on 61 crystals, our DFT code and VASP agreed within 0.05 eV on a centre and 1 point on a share nine times in ten, but another choice of orbitals often changes a share by 10 to 60% of itself, and typically moves a centre by 0.1 eV, or by 0.3 for an early metal's d and 0.7 for a metal's p."}, "notes": ["Our DFT code projects the states on free atoms' orbitals, made orthogonal by Löwdin's method, and our own script averages over energy, so counts and shares are approximate.", "A shell's centre is the mean energy of the middle 80% of its filled states, over all its element's atoms, and its marks are the means around their 10% and 90% points. Its count includes its share of the bonds, so a formally empty shell has one too.", "Energies are from the valence-band top, and states are counted down to −12 eV. A shell may have gaps between its marks, so its centre is a mean and needn't be a level. Weight in a distant band can pull a mark far out, and the centre too.", "The shares of the highest filled and the lowest empty state are means over any states that are degenerate with them. Those within 0.3 eV can differ, since a flatter band nearby can outweigh that state.", "The rest of the states lies in shells that aren't named, such as most elements' outer s, or in no orbital, as between the atoms.", "The remaining notes are on the crystal's structure and ground state.", "In a crystal of molecules, the gap in r²SCAN+rVV10 was typically 35 to 45% narrower than by G₀W₀ in our tests."], "caution": "Some of these results are doubtful; see the notes after them.", "structure": {"cell": {"a": 9.001, "b": 5.662, "c": 10.529, "beta": 97.53}, "sites": [["C", "2a", 0.0147, 0, 0.3161], ["C", "2a", 0.0562, 0.1665, 0.412], ["C", "2a", 0.1056, 0.8017, 0.3097], ["C", "2a", 0.1279, 0.5445, 0.7734], ["C", "2a", 0.1841, 0.1398, 0.499], ["C", "2a", 0.2334, 0.7666, 0.3969], ["C", "2a", 0.2488, 0.0685, 0.0681], ["C", "2a", 0.2692, 0.9377, 0.4903], ["C", "2a", 0.3618, 0.1709, 0.1483], ["C", "2a", 0.4404, 0.824, 0.0915], ["H", "2a", 0.0142, 0.82, 0.5829], ["H", "2a", 0.1366, 0.1279, 0.0355], ["H", "2a", 0.2177, 0.2708, 0.5722], ["H", "2a", 0.2368, 0.7268, 0.975], ["H", "2a", 0.3018, 0.61, 0.3942], ["H", "2a", 0.3682, 0.3365, 0.1986], ["H", "2a", 0.4117, 0.5424, 0.7884], ["H", "2a", 0.4901, 0.171, 0.9146], ["O", "2a", 0.1187, 0.5605, 0.891], ["O", "2a", 0.2433, 0.5689, 0.7192], ["O", "2a", 0.4177, 0.0356, 0.6778], ["O", "2a", 0.4878, 0.7446, 0.567], ["N", "2a", 0.3008, 0.8527, 0.0336], ["N", "2a", 0.4004, 0.9033, 0.5846], ["N", "2a", 0.4798, 0.0152, 0.1613], ["Cl", "2a", 0.056, 0.5867, 0.1946]], "relaxed_in": "r²SCAN+rVV10", "starting_structure": "a measured one from the Crystallography Open Database"}, "values": {"filled_shells": {"C 2p": {"electrons_per_atom": 2.6, "centre_eV": -4.72, "lower_mark_eV": -9.3, "upper_mark_eV": -0.6}, "H 1s": {"electrons_per_atom": 0.6, "centre_eV": -6.57, "lower_mark_eV": -10.3, "upper_mark_eV": -3.8}, "O 2p": {"electrons_per_atom": 4.5, "centre_eV": -2.84, "lower_mark_eV": -7.6, "upper_mark_eV": -0.4}, "N 2p": {"electrons_per_atom": 3.0, "centre_eV": -6.35, "lower_mark_eV": -10.5, "upper_mark_eV": -2.1}, "Cl 3p": {"electrons_per_atom": 5.0, "centre_eV": -2.78, "lower_mark_eV": -6.1, "upper_mark_eV": -0.7}}, "shares_within_0.3_eV_of_the_valence_band_top_percent": {"O 2p": 46, "C 2p": 44, "Cl 3p": 6, "N 2p": 2, "the rest": 1}, "shares_within_0.3_eV_of_the_conduction_band_bottom_percent": {"O 2p": 42, "C 2p": 29, "N 2p": 25, "the rest": 3}, "shares_of_the_highest_filled_state_percent": {"O 2p": 65, "C 2p": 28, "Cl 3p": 4, "N 2p": 2, "the rest": 1}, "shares_of_the_lowest_empty_state_percent": {"O 2p": 41, "C 2p": 31, "N 2p": 24, "the rest": 3}}, "ground_state": {"method": "r²SCAN+rVV10", "program": "our DFT code", "energy_above_hull_meV_per_atom": 359, "magnetic_order": "none"}, "notes_on_the_results": {"notes": ["What a shell has below the lowest energy that is counted, as in the 2s bands of N, O and F, is left out, so its count can be short. That limit may run through a band here, so the marks and centres of H 1s and N 2p may depend on it.", "The remaining notes are on the crystal's structure and ground state.", "Its volume ends 7% smaller than in the measured structure from which it began. The calculation leaves out thermal and zero-point expansion."]}, "run_times": {"this_property": ["Our DFT code, r²SCAN+rVV10 single point with density of states (52 atoms, 45 k-points, 420-point k-mesh for the density of states): 3.1 min on 16 vCPUs (Intel Xeon)."]}}